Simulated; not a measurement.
{"formula": "RbNaCe2S4", "space_group": "Imma", "property": "refractive index and optical absorption", "method": {"name": "r²SCAN+rVV10 by independent particles, moved to HSE06's gap, without excitons, local fields, phonons or spin–orbit coupling", "program": "dft", "known_error": "We have no test on magnets, and in our tests on 54 other crystals with direct gaps over 1.2 eV, it missed the refractive index measured below the gap by 3% on average."}, "notes": ["Spin–orbit coupling, which is left out, splits a partly filled f shell, and may change the gap and this spectrum markedly.", "The onsets share the error of HSE06's gap. We have no test on such magnets, and in our tests on 44 magnetic insulators of 3d metals HSE06 missed the measured gap by 0.7 eV on average.", "The remaining notes are on the crystal's structure and ground state.", "r²SCAN leaves the 4f electron of trivalent Ce at the Fermi level, which can make an insulator a metal. A partly filled 4f shell has several states in r²SCAN, and a calculation can end in one that is up to 0.1 eV per atom above the lowest.", "Beside the open 4f shell of trivalent Ce, Eu or Yb, the gap in r²SCAN+rVV10 usually opens at the 4f levels, and was 4 to 8 times too narrow in our tests on five oxides.", "r²SCAN+rVV10 can choose the wrong magnetic order, or give one to a crystal that really has none."], "caution": "Some of these results are doubtful; see the notes after them.", "values": {"refractive_index_at_long_wavelengths": 2.04, "electronic_permittivity": 4.17, "refractive_index_at_589_nm": 2.11, "refractive_index_at_589_nm_by_polarisation": {"along a": 2.11, "along b": 2.12, "along c": 2.11}, "birefringence_at_long_wavelengths": 0.007, "birefringence_at_589_nm": 0.009, "abbe_number": null, "onset_of_direct_absorption_at_1_per_μm_eV": 2.63, "onset_above_band_gap_eV": 0.15, "onset_of_direct_absorption_at_10_per_μm_eV": 5.12, "direct_absorption_at_589_nm_per_μm": 0, "efficiency_of_an_ideal_solar_cell_0.5_μm_thick_by_direct_absorption_percent": 9.0}, "structure": {"cell": {"a": 8.409, "b": 8.615, "c": 12.079}, "sites": [["Rb", "4c", 0.25, 0.25, 0.25], ["Na", "4a", 0, 0, 0], ["Ce", "4b", 0, 0, 0.5], ["Ce", "4d", 0.25, 0.25, 0.75], ["S", "8h", 0, 0.0285, 0.7387], ["S", "8i", 0.2328, 0.25, 0.5132]], "relaxed_in": "r²SCAN+rVV10", "starting_structure": "a calculated one from the Alexandria database"}, "ground_state": {"method": "r²SCAN+rVV10", "program": "dft", "energy_above_hull_meV_per_atom": 43, "magnetic_order": "ferromagnetic", "kind_of_order_is_decided_in_this_method": false}, "notes_on_the_results": {"notes": ["Every transition is moved up by 2.10 eV, which makes the least direct gap 2.48 eV, as in HSE06. That is also its band gap.", "The transition across r²SCAN+rVV10's least direct gap, at Γ, is forbidden or nearly so: its Kane energy 2|p|²/m is under 0.01 eV. The first transition at that point whose mean Kane energy is 1 eV or more lies 2.45 eV higher.", "Some polarisation reaches 1 per μm at 2.55 eV, and at 2.70 eV all of them do, a spread of 0.15 eV. By axis, it is first reached at 2.69 eV along a, 2.55 eV along b and 2.69 eV along c.", "Up to 9 eV, the mean ε₂, smoothed by 0.1 eV, has peaks of 0.30 at 2.8 eV and 5.5 at 6.4 eV.", "The mean index rises by 0.0877 from 656 to 486 nm, for an Abbe number of 12.7, which doesn't count, since the crystal absorbs at or near those wavelengths.", "Sunlight (AM1.5G) offers 6.5 mA/cm² above the band gap of 2.48 eV, of which a film 500 nm thick on a mirror, with no reflection at its front, absorbs 4.5. With only the radiative loss of a perfect absorber with that gap, a film's efficiency would be 9.0%. That is as uncertain as the absorption near the edge.", "The shift exceeds the gap that it corrects, so the strength of the absorption near the edge is uncertain. Where that absorption is strong, the index is uncertain too, even at long wavelengths. In a magnet one shift for all transitions is crude, and those within an ion's own shell, which colour many such crystals, are missing. r²SCAN+rVV10 misplaces the f levels of Ce, so the transitions from or to them are unreliable.", "The remaining notes are on the crystal's structure and ground state.", "The magnetic order is undecided, since the lowest states are too close to rank with confidence.", "The gap depends on the order: in r²SCAN+rVV10 and on the same k-points, another state, with opposed spins and no net moment, has a gap that is 0.07 eV wider."]}, "run_times": {"this_property": ["HSE06 single point with band energies (16 atoms, 16 k-points, bands at 3 k-points, spin-polarised): 4.8 min on 16 vCPUs (Intel Xeon).", "r²SCAN+rVV10 single point with independent-particle optics, 2 runs (16 atoms, 108 k-points, spin-polarised): 3.4 min (1 k-point for the optics, 69 empty bands) and 12 min (127 empty bands, k·p interpolation between the k-points) on 16 vCPUs (Intel Xeon).", "Together these used 5.5 vCPU-hours."]}}